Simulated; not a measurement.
{"film": "amorphous In–Ga–Zn oxide (In:Ga:Zn = 4:2:3)", "defect": "one added H", "method": "Plane-wave PAW DFT in VASP 6.6.1, with the potentials In_d, Ga_d_GW, Zn, O and H, at 450 eV, in a periodic amorphous cell of about 72 metal atoms, made self-consistent at the one k-point (¼, ¼, ¼). Each run begins with a rough one in PBEsol, which in a charged cell gives a BRMIX warning, as it starts from neutral atoms. Every run is a single point at a structure that r²SCAN relaxed in our DFT code, in a cell that a learned potential had quenched. A defect's structure is a minimum from a search about one site. It needn't be the lowest there, nor its charge the stable one. The cell has one defect for about 100 O, and a uniform background cancels any charge. Its O are matched to the perfect film's by the least movement, which also names any vacant site, and a distance from the defect is from the nearest of that site and its H. r²SCAN and LAK are meta-GGAs, and HSE06 is a screened hybrid. A shift is a core electron's binding energy, as XPS sees it, less its element's mean in the perfect cell. An initial-state shift has no hole, and is that of the depth of r²SCAN's 1s level, for the metals too. A shift with the hole comes from the cost in total energy of taking an electron from one atom's O 1s, In 3d, Ga 2p or Zn 2p shell and out of the cell, while the valence electrons relax, without spin, and the atoms and the other core electrons are held. That cost less the 1s level's depth is set against its mean over eight O, or two atoms of that metal, drawn at random from the perfect cell, and the difference is added to the initial-state shift. A defect's cell is aligned with the perfect one on the levels of the half of the atoms that lie furthest from the defect. The atoms described are any hydroxyl's O, the nearest metal to any H on metal and, where electrons are trapped, the nearby metal or pair of metals whose spheres gain most s electrons in r²SCAN. Beside an H, those must also match the metals that hold the electrons in our DFT code. If that leaves no O or no metal, the most changed one is added, which is that within 4 Å whose 1s level the defect moves most, up or down. In, Ga and Zn count as bonded to O within 2.65, 2.35 and 2.5 Å, and to H within 2.45, 2.2 and 2.25, and H to O within 1.3.", "film's_making": "The film is modelled by 6 cubic, periodic and stoichiometric cells of 168 atoms, with no surface and no hydrogen of their own. A learned potential cooled each from a melt, at 10 K/ps from 1,900 to 700 K, at no pressure. 2 more of this film's cells were dropped for beginning to crystallise. r²SCAN relaxed the cells to zero pressure, though a cube keeps a shear stress of about 1 GPa, and aged them: it put a vacancy (neutral, and +2) or a proton at each O, or a hydride beside each metal atom, relaxed, undid that and relaxed again, and kept any form that was over 0.04 eV lower with no O–O or metal–metal bond. A wider search can still find lower ones. A sputtered or ALD film isn't made so, and its structure may differ.", "known_errors": "An initial-state shift can have the wrong sign beside a defect: in our first 450 or so defects, r²SCAN's hole added 0.4 to 1.0 eV at a hydroxyl, and took 0.3 to 1.0 eV from a metal with trapped electrons, 0.2 ± 0.1 from a hydride's metal and 0.1 ± 0.2 from an O beside a vacancy. Beside a charged defect that was alone, with no free carriers, the shifts would be roughly 0.2 eV higher for each positive charge and lower for each negative one, which can be 100% of them, and that isn't added. The few drawn atoms leave the zero of the shifts with a hole unsure by about 0.04 eV, or 8% of a shift of 0.5 eV. In five defects' cells, a cutoff of 600 eV or four k-points moved r²SCAN's shifts by at most 0.01 eV, or 2% of their mean size. Between gases, such shifts were within about 5% of those of PySCF with all electrons, though each metal had only two or three gases. No larger cell was tried, and no second code has repeated a film.", "lab_check": "Against hydroxyls' measured O 1s shifts in eight crystalline hydroxides and oxyhydroxides, r²SCAN's were 14% (0.16 eV) off on average, mostly too small, which passes our bar of 25%. LAK's and HSE06's were 12% off. In amorphous InGaZnO₄, ZnGa₂O₄ and ZnAl₂O₄, seven separations of O 1s from a metal's line, less the same in that metal's own oxide, were 92% (0.23 eV) off in r²SCAN, which misses that bar, though the sources themselves scatter by 0.1 to 0.3 eV. The shifts of metal–metal bonds in GaSe and InSe had the right sign and were 33% too small, but are too few for a test. No shift at a vacancy or a hydride was checked.", "series": "XPS shifts: added H atoms in amorphous In–Ga–Zn oxide (In:Ga:Zn = 4:2:3)", "cell": {"name": "cell 6, site 152", "atoms_with_no_defect": "In32 Ga16 Zn24 O96", "side_Å": 13.03, "film's_density_g/cm³": 6.04}, "charge": "+1", "hydrogen_is": "a hydroxyl", "atoms_within_4_Å_of_the_defect_or_described_below,_by_their_numbers_in_this_cell,_xyz_in_Å": "H 168: 0.00 0.00 0.00; O 135: 0.05 0.41 -0.89; O 110: 0.40 0.99 1.79; O 146: 0.04 -2.18 1.03; In 24: 0.22 2.54 0.44; In 10: -1.86 0.97 -1.71; In 22: 2.25 0.61 -1.63; In 29: 0.90 -2.66 -0.77; Ga 45: -1.71 -2.07 1.45; Zn 49: 2.25 0.69 2.05; O 120: 1.93 -1.42 -2.15; O 137: 1.99 2.50 -0.63; O 143: 3.25 0.14 0.42; O 116: -1.38 2.99 -0.82; O 152: -1.95 -0.76 2.69; O 98: -3.30 1.18 -0.16; O 122: -2.91 -2.02 0.05; O 133: -0.45 -2.64 -2.57; In 26: -0.54 0.73 3.64; Zn 70: 1.06 -2.50 2.74; O 102: -2.99 -0.71 -2.34; O 91: 2.64 -1.29 2.68; Zn 55: -2.35 -2.55 -1.99", "atoms": [{"line": "O 1s of atom 135", "is": "a hydroxyl's O", "neighbours_(and_how_many_O_each_metal_has)": "In at 2.15 Å (5 O), In at 2.34 Å (6 O), In at 2.52 Å (5 O); H at 0.978 Å", "from_the_defect_Å": 0.98, "in_the_perfect_film": "In at 2.06 Å (5 O), In at 2.15 Å (6 O), In at 2.25 Å (5 O)", "moved_from_there_Å": 0.16, "initial-state_shift_in_r²SCAN_eV": 1.24, "of_which_the_change_from_the_perfect_film_eV": 1.56, "shift_with_the_hole_eV": {"r²SCAN": 1.8, "LAK": 1.97, "HSE06": 1.84}}, {"line": "In 3d of atom 24", "is": "the most changed metal within 4 Å", "neighbours": "O at 2.05, 2.06, 2.07, 2.09 and 2.52 Å; nearest metal Zn at 3.18 Å", "from_the_defect_Å": 2.58, "in_the_perfect_film": "O at 2.05, 2.09, 2.11, 2.13 and 2.25 Å; nearest metal Zn at 3.14 Å", "moved_from_there_Å": 0.22, "initial-state_shift_in_r²SCAN_eV": 0.21, "of_which_the_change_from_the_perfect_film_eV": 0.42, "shift_with_the_hole_eV": {"r²SCAN": 0.29, "LAK": 0.25, "HSE06": 0.31}}], "other_atoms_within_4_Å": {"columns": "the atom (and its neighbours), its distance from the defect in Å, its initial-state shift in r²SCAN, and the change in that from the perfect film, in eV", "rows": ["O 110 (In2Zn) 2.08 0.14 0.46", "O 146 (InGaZn) 2.41 0.50 0.24", "In 10 (5 O) 2.71 0.33 0.24", "In 22 (6 O) 2.85 0.13 0.30", "In 29 (5 O) 2.91 0.24 0.04", "Ga 45 (4 O) 3.05 0.09 0.13", "Zn 49 (4 O) 3.12 0.31 0.18", "O 120 (In2Zn2) 3.22 0.24 0.09", "O 137 (In3) 3.26 0.34 0.36", "O 143 (In2GaZn) 3.28 0.62 0.12", "O 116 (In3Zn) 3.39 0.41 0.11", "O 152 (InGaZn2) 3.41 0.15 0.09", "O 98 (In3, was In3Zn) 3.51 0.16 -0.17", "O 122 (In2GaZn) 3.54 0.33 0.14", "O 133 (InGaZn2) 3.71 0.39 0.03", "In 26 (6 O) 3.75 0.11 0.18", "Zn 70 (4 O) 3.86 -0.17 0.07", "O 102 (In2Zn2) 3.87 0.33 0.00", "O 91 (InGaZn2) 3.97 0.51 0.04", "Zn 55 (4 O) 4.00 0.14 0.03"]}, "initial-state_shifts_in_r²SCAN_of_the_cell's_95_O_other_than_a_hydroxyl's": {"mean_change_from_the_perfect_film_of_the_12_within_4_Å_eV": 0.12, "greatest_eV": {"here": 0.8, "at_the_same_sites_in_the_perfect_film": 0.78}, "number_over_+0.8_eV": {"here": 0, "at_the_same_sites_in_the_perfect_film": 0}}, "rough_addition_to_the_shifts_beside_the_defect_if_it_were_alone,_with_no_background_or_free_carriers,_as_a_point_charge_in_the_film's_calculated_static_permittivity_eV": 0.2, "mean_seconds_for_one_hole_on_16_vCPUs,_with_the_last_two_starting_from_r²SCAN's_orbitals": {"the start in PBEsol": 320, "r²SCAN": 520, "LAK": 705, "HSE06": 3432}, "run_times": ["r²SCAN ground state, with core levels and field gradients, in VASP, 2 runs (168 to 169 atoms): 457 to 496 s each on 16 vCPUs (AMD EPYC).", "single points with a core hole in r²SCAN, then LAK, then HSE06, in VASP, 2 runs (169 atoms): 4,265 to 5,693 s each on 16 vCPUs (AMD EPYC).", "LAK ground state, with core levels and field gradients, in VASP (169 atoms): 790 s on 16 vCPUs (AMD EPYC).", "HSE06 ground state, with core levels and field gradients, in VASP (169 atoms): 3,156 s on 16 vCPUs (Intel Xeon)."]}